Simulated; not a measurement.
{"formula": "La6Pt3Ge", "space_group": "P2_1/m", "property": "plasma frequency and Fermi velocity", "method": {"name": "r²SCAN", "program": "The DFT code and BoltzTraP2 26.3.1", "known_error": "In our tests on 28 metals, its plasma frequencies missed the measured ones by 13% in the median and were mostly too high, most of all in the magnets Fe and FeSn, at 1.7 and 2.6 times the measured."}, "notes": ["BoltzTraP2 interpolated the bands from 1826 irreducible k-points. The sums over the Fermi surface are at 300 K, without spin–orbit coupling. The plasma frequency is Drude's, unscreened. All electrons are taken to have one mean free path λ, which isn't calculated. Correlations that make electrons heavier are left out."], "values": {"plasma_frequency_eV": 1.59, "rms_fermi_velocity_1e5_m_per_s": 1.76, "resistivity_times_mean_free_path_1e-16_ohm_m2": 37.2, "lowest_plasma_frequency_eV": 1.29, "highest_plasma_frequency_eV": 1.86, "resistivity_times_mean_free_path_along_best_axis_1e-16_ohm_m2": 28.2, "resistivity_times_mean_free_path_along_worst_axis_1e-16_ohm_m2": 53.9}, "structure": {"cell": {"a": 12.026, "b": 4.337, "c": 12.326, "beta": 107.89}, "sites": [["La", "2e", 0.0268, 0.25, 0.3909], ["La", "2e", 0.1072, 0.25, 0.9421], ["La", "2e", 0.3801, 0.25, 0.5435], ["La", "2e", 0.5852, 0.25, 0.9014], ["La", "2e", 0.6959, 0.25, 0.2407], ["La", "2e", 0.7695, 0.25, 0.731], ["Pt", "2e", 0.0554, 0.25, 0.165], ["Pt", "2e", 0.3486, 0.25, 0.9208], ["Pt", "2e", 0.8163, 0.25, 0.5027], ["Ge", "2e", 0.447, 0.25, 0.3096]], "relaxed_in": "r²SCAN", "starting_structure": "a calculated one from the Alexandria database"}, "ground_state": {"method": "r²SCAN", "program": "dft", "energy_above_hull_meV_per_atom": 60, "magnetic_order": "none"}, "notes_on_the_results": {"notes": ["The plasma frequency is 1.86 eV along b, 1.55 at 4° from the normal to the ab plane and 1.29 at 4° from a, with a root mean square of 1.59. On their own k-mesh, these sums have 0.95 states per eV and atom at the Fermi level.", "The resistivity times λ is 28.2 × 10⁻¹⁶ Ω m² along b, 37.4 at 4° from the normal to the ab plane and 53.9 at 4° from a, with a harmonic mean of 37.2."]}, "run_times": {"this_property": ["r²SCAN single point with band energies, 11 runs (20 atoms, 84 k-points): from 52 s (bands at 39 k-points) to 3.3 min (bands at 609 k-points) on 16 vCPUs (Intel Xeon), summing to 24 min.", "BoltzTraP2, band interpolation and Boltzmann transport, 5 runs (20 atoms): from 2 s (11 bands, 39 irreducible k-points) to 15 s (12 bands, 1,826 irreducible k-points) on 4 vCPUs (AMD EPYC), summing to 29 s.", "Together these used 6.4 vCPU-hours."]}}